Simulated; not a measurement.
{"formula": "La6AuGe2", "space_group": "Immm", "property": "plasma frequency and Fermi velocity", "method": {"name": "r²SCAN", "program": "The DFT code and BoltzTraP2 26.3.1", "known_error": "In our tests on 28 metals, its plasma frequencies missed the measured ones by 13% in the median and were mostly too high, most of all in the magnets Fe and FeSn, at 1.7 and 2.6 times the measured."}, "notes": ["BoltzTraP2 interpolated the bands from 3187 irreducible k-points. The sums over the Fermi surface are at 300 K, without spin–orbit coupling. The plasma frequency is Drude's, unscreened. All electrons are taken to have one mean free path λ, which isn't calculated. Correlations that make electrons heavier are left out.", "These are the figures of the magnetic order that is given, and can change much with that order."], "caution": "The crystal's structure or ground state is in some doubt; see the notes after the results.", "values": {"plasma_frequency_eV": 1.46, "rms_fermi_velocity_1e5_m_per_s": 1.63, "resistivity_times_mean_free_path_1e-16_ohm_m2": 41.0, "lowest_plasma_frequency_eV": 1.26, "highest_plasma_frequency_eV": 1.72, "resistivity_times_mean_free_path_along_best_axis_1e-16_ohm_m2": 31.1, "resistivity_times_mean_free_path_along_worst_axis_1e-16_ohm_m2": 52.0, "spin_polarisation_of_current_percent": -10}, "structure": {"cell": {"a": 10.154, "b": 10.504, "c": 10.484}, "sites": [["La", "8l", 0, 0.1899, 0.2603], ["La", "8m", 0.2997, 0, 0.3361], ["La", "8n", 0.2607, 0.1665, 0], ["Au", "2a", 0, 0, 0], ["Au", "2c", 0.5, 0.5, 0], ["Ge", "4g", 0, 0.3383, 0], ["Ge", "4j", 0.5, 0, 0.1196]], "relaxed_in": "r²SCAN", "starting_structure": "a calculated one from the Alexandria database"}, "ground_state": {"method": "r²SCAN", "program": "dft", "energy_above_hull_meV_per_atom": 90, "magnetic_order": "ferromagnetic", "kind_of_order_is_decided_in_this_method": false}, "notes_on_the_results": {"notes": ["The plasma frequency is 1.72 eV along b, 1.37 along c and 1.26 along a, with a root mean square of 1.46.", "The resistivity times λ is 31.1 × 10⁻¹⁶ Ω m² along b, 45.9 along c and 52.0 along a, with a harmonic mean of 41.0.", "The mean plasma frequency is 0.98 eV for the majority spin and 1.08 eV for the minority spin, which add in squares. In these sums the two spins have 0.40 and 0.56 states per eV and atom, with root-mean-square velocities of 1.69 and 1.58 × 10⁵ m/s. With one relaxation time, the current's spin polarisation is 10%, in favour of the minority spin.", "The remaining notes are on the crystal's structure and ground state.", "The magnetic order is undecided, since a rougher run with opposed spins, which are slight within the atomic spheres, ended near or below parallel spins and wasn't followed up. DFT often gives a metal weak moments that the real one lacks, so this one's may not be real."]}, "run_times": {"this_property": ["r²SCAN single point with band energies, 19 runs (18 atoms, 192 k-points, spin-polarised): from 3.5 min (bands at 455 k-points) to 14 min (bands at 379 k-points) on 16 vCPUs, summing to 2.7 h.", "BoltzTraP2, band interpolation and Boltzmann transport, 5 runs (18 atoms): from 4 s (23 bands, 38 irreducible k-points) to 17 s (25 bands, 1,136 irreducible k-points) on 4 vCPUs (AMD EPYC), summing to 35 s.", "BoltzTraP2, band interpolation and Boltzmann transport (18 atoms, 25 bands, 3,187 irreducible k-points): 44 s on 32 vCPUs (Intel Xeon).", "Together these used 43 vCPU-hours."]}}